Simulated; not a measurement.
{"formula": "EuF2", "space_group": "Fm-3m", "property": "relaxed structure and ground state", "method": {"name": "HSEsol", "program": "our DFT code", "in_general": "The crystal is relaxed with density functional theory in our DFT code, a plane-wave PAW code, using HSEsol, a hybrid of PBEsol with a quarter of exact exchange at short range, with spin. DFT starts from a learned potential's guess (PET-MAD or PET-OMat) where that lies near the starting structure, and from the starting structure too where the guess goes far. A few collinear magnetic orders are tried wherever a moment survives, and the relaxation keeps the starting symmetry unless such an order lowers it. All this is at 0 K, for perfectly ordered crystals, without zero-point energy, spin–orbit coupling, a Hubbard U or long-range dispersion forces. Here r²SCAN relaxes each crystal first and searches its magnetic orders. HSEsol then relaxes it again on a coarser k-mesh, and its energy is corrected to the usual mesh by the change that r²SCAN shows between the two. In HSE06, where we tested it, that leaves an error of about 2 meV per atom in an insulator, and up to 20 in a metal. Where both functionals give a crystal no moments and a gap of over 0.15 eV, and r²SCAN shows that the coarser mesh displaces its structure, that is corrected in the same way.", "caveats": ["With divalent europium a hybrid's gap can depend on the code. In HSE06, on the same structures of 18 such crystals, VASP's gap was 6 to about 75% narrower than that of our DFT code, with a median of 13%. The difference was mostly about 0.2 eV, so it matters most in narrow gaps. Our DFT code is probably nearer to HSE06's own result, since its all-electron and PAW gaps agreed within 3% in three such crystals, though no independent code has confirmed that.", "HSEsol keeps HSE06's screening length, which HSE06's authors chose partly by its agreement with 13 solids' measured band gaps, and this crystal may have been among them."]}, "notes": ["Eu's 4f electrons are in the valence. Functionals often place such levels poorly, and we haven't tested HSEsol on them."], "values": {"volume_Å3_per_atom": 16.06, "density_g_per_cm3": 6.55, "formation_energy_eV_per_atom": -4.012, "band_gap_eV": 2.43, "least_direct_gap_eV": 2.49, "magnetic_order": "antiferromagnetic", "net_spin_moment_μB_per_formula_unit": 0.0, "largest_atomic_spin_moment_μB": 6.8}, "structure": {"cell": {"a": 5.776}, "sites": [["Eu", "4a", 0, 0, 0], ["F", "8c", 0.25, 0.25, 0.25]], "relaxed_in": "HSEsol", "starting_structure": "a measured one from the Crystallography Open Database", "before_relaxation": {"space_group": "Fm-3m", "cell": {"a": 5.796}, "sites": [["Eu", "4a", 0, 0, 0], ["F", "8c", 0.25, 0.25, 0.25]]}}, "measured": ["Measured at an unlisted temperature: a = 5.796 Å (Naturwissenschaften 26, 495, 1938; COD 1010395). Cells that old were often given in kX units, and so may be 0.2% too short. The relaxed volume is 1.0% smaller."], "notes_on_the_results": {"notes": ["Relaxed EuF₂: space group Fm-3m, 3 atoms in the primitive cell, 16.06 Å³ per atom, 6.55 g/cm³", "Neighbours: Eu has 8 F at 2.50 Å [EuF₈ cube]. F has 4 Eu at 2.50 Å.", "Formation energy: −4.012 eV per atom, from distorted bcc Eu (space group Cmme, antiferromagnetic in the lowest state that our search found in HSEsol) and F₂ molecules.", "Magnetism: antiferromagnetic, with no net moment. Spins are opposed in 2/3 of the Eu–Eu pairs at 4.08 Å and in none at 5.78 Å. The spins form alternating (100) layers, 2.9 Å apart. The moments within atomic spheres, whose radii are about 0.4 of each atom's shortest bond and so grow with it, are Eu ±6.80 μB. r²SCAN's lowest order has no gap, so the orders were also searched in r²SCAN with a U, and its best with opposed spins was then relaxed in HSEsol, as were parallel spins. In HSEsol it lies 0.7 meV per Eu below them, which is too little to rank them. In r²SCAN itself, the best order with opposed spins lies 1.3 meV per Eu above parallel spins.", "r²SCAN had relaxed the crystal to 16.32 Å³ per atom.", "Band gap (HSEsol): 2.43 eV, indirect. The least direct gap is 2.49 eV. That is in the zone of the magnetic cell, which is twice as large as the crystal's primitive cell and folds its bands. On this structure r²SCAN's gap is 0.29 eV, and its least direct gap is 0.34 eV."]}, "run_times": {"this_calculation": ["Our DFT code, r²SCAN single point, 13 runs (spin-polarised): from 2 s (3 atoms, 8×8×8 k-mesh, light settings) to 25 s (6 atoms, 864 k-points) on 4 vCPUs (Intel Xeon), summing to 2.1 min.", "Our DFT code, r²SCAN single point, 2 runs (spin-polarised): 14 s (6 atoms, 2,048 k-points) and 42 s (12 atoms, 1,024 k-points) on 16 vCPUs (Intel Xeon).", "Our DFT code, r²SCAN relaxation (3 atoms, 9×9×9 k-mesh, spin-polarised, 4 steps): 9 s on 4 vCPUs (Intel Xeon).", "Our DFT code, r²SCAN relaxation (3 atoms, 16×16×16 k-mesh, spin-polarised, 2 steps): 9 s on 16 vCPUs (Intel Xeon).", "Our DFT code, r²SCAN+U single point, 10 runs (spin-polarised): from 3 s (3 atoms, 6×6×6 k-mesh) to 38 s (12 atoms, 256 k-points) on 4 vCPUs (Intel Xeon), summing to 1.8 min.", "Our DFT code, HSEsol single point, 6 runs (spin-polarised): from 28 s (3 atoms, 8×8×8 k-mesh) to 7.1 min (6 atoms, 256 k-points) on 16 vCPUs (Intel Xeon), summing to 14 min.", "Our DFT code, PBEsol+U single point, 3 runs (spin-polarised): from 2 s (3 atoms, 4×4×4 k-mesh) to 4 s (6 atoms, 32 k-points) on 4 vCPUs (Intel Xeon), summing to 9 s.", "Our DFT code, HSEsol relaxation, 3 runs (spin-polarised, 4 steps): from 72 s (3 atoms, 8×8×8 k-mesh) to 9.1 min (6 atoms, 256 k-points) on 16 vCPUs (Intel Xeon), summing to 14 min.", "Our DFT code, r²SCAN single point with band energies (6 atoms, 864 k-points, bands at 144 k-points, spin-polarised): 30 s on 16 vCPUs (Intel Xeon).", "Our DFT code, r²SCAN single point with band energies (6 atoms, 864 k-points, bands at 20 k-points, spin-polarised): 28 s on 4 vCPUs (Intel Xeon).", "Our DFT code, HSEsol single point with band energies (6 atoms, 64 k-points, bands at 1 k-point, spin-polarised): 27 s on 16 vCPUs (Intel Xeon).", "Together these used 8.3 vCPU-hours."]}}